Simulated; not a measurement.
{"formula": "Ni5(SeO3)4Cl2", "space_group": "P-1", "property": "Bader charges", "method": {"name": "r²SCAN+U (U = 2.4 eV on Ni), with Bader's analysis of the density", "program": "our DFT code", "known_error": "In our tests on over 100 crystals, our DFT code's and VASP's mean charges of an element differed by 0.01 e in the median, and by about 0.3 e at most, in perchlorates, where our DFT code's match a calculation with all the electrons."}, "notes": ["Sites are numbered by element in the order of the structure's list, and are given only where an element's atoms differ by 0.05 e or more.", "A Bader charge is not an oxidation state: in a salt it's usually smaller, and in an alloy it also counts how the atoms share the space.", "Our own script averages the atoms' charges, and gives any maximum of the density on a bond between two like atoms of a non-metal or metalloid to those atoms.", "The remaining notes are on the crystal's structure and ground state.", "In our tests on oxides of divalent Mn or Ni, the gap in r²SCAN with a U was mostly too narrow, by up to 1.8 eV.", "r²SCAN+U can choose the wrong magnetic order, or give one to a crystal that really has none."], "caution": "The crystal's structure or ground state is in some doubt; see the notes after the results.", "structure": {"cell": {"a": 8.114, "b": 9.302, "c": 9.414, "alpha": 101.92, "beta": 105.82, "gamma": 91.64}, "sites": [["Ni", "2i", 0.0358, 0.3861, 0.3696], ["Ni", "2i", 0.0864, 0.0109, 0.6772], ["Ni", "2i", 0.2361, 0.3076, 0.0575], ["Ni", "2i", 0.2565, 0.3935, 0.6941], ["Ni", "2i", 0.4225, 0.7554, 0.7745], ["Se", "2i", 0.1567, 0.6064, 0.9308], ["Se", "2i", 0.1754, 0.7348, 0.4061], ["Se", "2i", 0.2844, 0.1841, 0.389], ["Se", "2i", 0.446, 0.1165, 0.8247], ["Cl", "2i", 0.0183, 0.1305, 0.8983], ["Cl", "2i", 0.4503, 0.514, 0.2211], ["O", "2i", 0.0117, 0.6141, 0.4276], ["O", "2i", 0.0642, 0.1643, 0.3225], ["O", "2i", 0.0598, 0.4084, 0.1564], ["O", "2i", 0.107, 0.9033, 0.4658], ["O", "2i", 0.1967, 0.4262, 0.8955], ["O", "2i", 0.2101, 0.6349, 0.7695], ["O", "2i", 0.2844, 0.3661, 0.4793], ["O", "2i", 0.2799, 0.1789, 0.7004], ["O", "2i", 0.3273, 0.9554, 0.8082], ["O", "2i", 0.334, 0.1954, 0.2263], ["O", "2i", 0.3441, 0.7235, 0.5485], ["O", "2i", 0.4462, 0.2237, 0.9946]], "relaxed_in": "r²SCAN+U (U = 2.4 eV on Ni)", "starting_structure": "a calculated one from the Materials Project"}, "values": {"mean_charges_e": {"Ni": 1.36, "Se": 2.06, "Cl": -0.65, "O": -1.14}, "charges_of_unlike_sites_e": {"Ni1": 1.35, "Ni2": 1.36, "Ni3": 1.34, "Ni4": 1.35, "Ni5": 1.39, "O1": -1.17, "O2": -1.14, "O3": -1.14, "O4": -1.16, "O5": -1.14, "O6": -1.16, "O7": -1.11, "O8": -1.15, "O9": -1.14, "O10": -1.15, "O11": -1.13, "O12": -1.15}, "mean_basin_volumes_Å3": {"Ni": 9.3, "Se": 17.2, "Cl": 27.6, "O": 13.3}}, "ground_state": {"method": "r²SCAN+U", "program": "our DFT code", "energy_above_hull_meV_per_atom": 0, "magnetic_order": "ferrimagnetic", "kind_of_order_is_decided_in_this_method": false}, "notes_on_the_results": {"notes": ["The remaining notes are on the crystal's structure and ground state.", "The magnetic order is undecided, since the lowest states are too close to rank with confidence.", "The gap depends on the order: in r²SCAN+U and on the same k-points, another state, with opposed spins and no net moment, has a gap that is 0.09 eV wider."]}, "run_times": {"this_property": ["Our DFT code, r²SCAN+U single point with Bader charges (46 atoms, 60 k-points, spin-polarised): 4.2 min on 16 vCPUs (AMD EPYC)."]}}